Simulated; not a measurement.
{"formula": "W2SeS3", "space_group": "Pm", "property": "point defect", "of": {"defect": "Se on W's site", "site": ["W", "1a", 0, 0, 0]}, "method": {"name": "DD-RSH-CAM supercell at one k-point, with the atoms held where r²SCAN+rVV10 left them after a search in PBEsol, and corrected for its size", "program": "VASP 6.6.1, with our DFT code for the band gap and the permittivities, and pydefect 0.10.1 for the correction", "known_error": "This sort of defect wasn't checked systematically, but donors' levels deeper than 0.1 eV were 0.4 eV from measured ones on average, and anion vacancies' 0.2 eV."}, "notes": ["Charges from +2 to −4 were calculated, in a supercell of 48 atoms whose images lie 9.7 Å apart. There, at one mean-value k-point, away from Γ, VASP relaxed 28 defect structures with PBEsol, and then, with r²SCAN+rVV10, the best at each charge that the defect held. A relaxation stops, often at its first step in the second functional, once it is predicted to gain under 4 meV more in the first or 8 meV in the second, and that gain is counted. One that runs out of steps may have up to 50 meV left. The size correction (after Kumagai and Oba) uses a static permittivity of 5.7 to 13.7 by axis. Of two sites it is on the one that is lowest at a charge of +2, by 0.10 eV in PBEsol. Its other charges were started only there, and on another site its levels may differ.", "Only the nearest neighbours are listed, so longer bonds may be left out.", "The remaining notes are on the crystal's structure and ground state.", "The gap in r²SCAN+rVV10 is typically 20 to 30% too narrow, by our tests.", "With spin–orbit coupling a gap in r²SCAN+rVV10 is usually too narrow, so it needn't be nearer the real one than the gap without."], "caution": "Some of these results are doubtful; see the notes after them.", "values": {"host_band_gap_eV": 1.56, "stable_charges": [1, 0, -1, -2], "transition_levels": [{"charges": "+1/0", "above_valence_band_eV": 0.01, "below_conduction_band_eV": 1.55}, {"charges": "0/-1", "above_valence_band_eV": 0.83, "below_conduction_band_eV": 0.73}, {"charges": "-1/-2", "above_valence_band_eV": 1.41, "below_conduction_band_eV": 0.15}]}, "structure": {"cell": {"a": 5.544, "b": 3.204, "c": 7.343, "beta": 120.31}, "sites": [["W", "1a", 0, 0, 0], ["W", "1b", 0.4943, 0.5, 0.9994], ["Se", "1a", 0.8442, 0, 0.2696], ["S", "1a", 0.5032, 0, 0.758], ["S", "1b", -0.0016, 0.5, 0.7539], ["S", "1b", 0.3274, 0.5, 0.2443]], "relaxed_in": "r²SCAN+rVV10", "starting_structure": "a calculated one from the Open Quantum Materials Database"}, "ground_state": {"method": "r²SCAN+rVV10", "program": "our DFT code", "energy_above_hull_meV_per_atom": 3, "magnetic_order": "none"}, "notes_on_the_results": {"notes": ["VASP then ran DD-RSH-CAM on four of the defect's structures and on the perfect cell, with the atoms held. Those are the states that were stable in r²SCAN or might become so, and the hybrid hasn't tested any other charge. The valence-band top is the perfect cell's highest level, moved by r²SCAN's step from its k-point to the true top, and the gap of 1.6 eV is DD-RSH-CAM's by our DFT code. These values leave out spin–orbit coupling, which narrows the ground state's gap by 0.13 eV. DD-RSH-CAM's share of exact exchange falls from 100% at short range to 9% at long range, which is the inverse of the crystal's electronic permittivity, and is half way between at 0.3 Å. Where a band edge is made of d levels whose shell isn't full, DD-RSH-CAM's gap can be far too wide: by 1 to 3 eV in the monoxides from MnO to NiO (Liu et al., 2020, J. Phys.: Condens. Matter 32, 015502). In our tests it is 0.7 eV too wide in TiO₂, whose shell is empty, and in LiCoO₂, whose cobalt has no moment, it is 6.5 eV where HSE06 gives 4.2.", "As the Fermi level rises through the gap, the defect's charge goes from +1 to 0, then −1, then −2. (+1/0) lies 0.01 eV above the valence-band top and 1.55 eV below the conduction-band bottom. (0/−1) lies 0.83 eV above the valence-band top and 0.73 eV below the conduction-band bottom. (−1/−2) lies 1.41 eV above the valence-band top and 0.15 eV below the conduction-band bottom.", "Counting from the valence-band top, the study from r²SCAN+rVV10's energies, in HSE06's gap of 1.5 eV, has (0/−1) at 0.77 eV; (−1/−2) at 1.30 eV. That puts (0/−1) 0.77 eV and (−1/−2) 0.24 eV below HSE06's conduction-band bottom.", "At a charge of +1, with one unpaired electron and 72% of the atoms' spin on four W, it has 3 S at 2.40 to 2.43 Å, 1 Se at 2.51 Å and 2 W at 2.77 Å, where W had 5 S at 2.41 Å and 1 Se at 2.53 Å (of which 2 S are now 2.98 to 3.02 Å away), and lies 0.6 Å off the site. At a charge of 0, it has 3 S at 2.40 to 2.43 Å, 1 Se at 2.51 Å and 2 W at 2.76 Å, where W had 5 S at 2.41 Å and 1 Se at 2.53 Å (of which 2 S are now 2.96 to 3.01 Å away), and lies 0.7 Å off the site. At a charge of −1, with one unpaired electron and 64% of the atoms' spin on two W, it has 3 S at 2.39 to 2.43 Å, 1 Se at 2.51 Å and 2 W at 2.77 Å, where W had 5 S at 2.41 Å and 1 Se at 2.53 Å (of which 2 S are now 2.97 Å away), and lies 0.6 Å off the site. At a charge of −2, it has 3 S at 2.41 Å, 1 Se at 2.52 Å and 2 W at 2.79 Å, where W had 5 S at 2.41 Å and 1 Se at 2.53 Å (of which 2 S are now 2.96 Å away), and lies 0.6 Å off the site.", "That near the conduction-band bottom, and at so high a charge, (−1/−2) may not lie in the gap at all, given the error of the correction for the cell's size.", "The level (+1/0) lies so near the valence-band top that the charge +1 may not be stable.", "The remaining notes are on the crystal's structure and ground state.", "The crystal's relaxation moved far from the starting structure."]}, "run_times": {"this_property": ["Our DFT code, r²SCAN DFPT permittivity and Born charges with their ground state (6 atoms, 140 k-points, further k-points of its own for the field's response): 21 s on 16 vCPUs (AMD EPYC).", "Our DFT code, RPA@r²SCAN dielectric matrix at one q-point with its ground state (6 atoms, 9 k-points, 1,011 empty bands, 150 eV screening cutoff): 17 s on 16 vCPUs (AMD EPYC).", "Our DFT code, DD-RSH-CAM single point (6 atoms, 144 k-points): 47 s on 16 vCPUs (AMD EPYC).", "Our DFT code, DD-RSH-CAM's screened stand-in single point with band energies (6 atoms, 144 k-points, bands at 3 k-points): 74 s on 16 vCPUs (AMD EPYC).", "Our DFT code, r²SCAN single point, 2 runs (6 atoms): 7 s (72 k-points) and 13 s (320 k-points) on 4 vCPUs (AMD EPYC).", "Our DFT code, r²SCAN single point with band energies, 3 runs (6 atoms): from 6 s (180 k-points, bands at 4 k-points) to 18 s (72 k-points, bands at 165 k-points) on 4 vCPUs (AMD EPYC), summing to 33 s.", "Our DFT code, HSE06 single point with band energies (6 atoms, 144 k-points, bands at 3 k-points): 67 s on 16 vCPUs (AMD EPYC).", "Our DFT code, r²SCAN DFPT Γ-point phonons, permittivity and Born charges with their ground state (6 atoms, 140 k-points, further k-points of its own for the field's response): 30 s on 16 vCPUs (AMD EPYC).", "pydefect, finite-size charge corrections, 31 runs: 1 to 4 s each on 4 vCPUs, summing to 76 s.", "Its runs, timed or not, include those on the perfect crystal, and the semilocal search for the defect's structures."]}}